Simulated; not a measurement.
{"formula": "La4GeBiN", "space_group": "Cmcm", "property": "magnetic ground state among collinear orders", "method": {"name": "r²SCAN+rVV10", "program": "dft", "known_error": "On metals with no moment on V to Ni or in an f shell in our tests, it told rightly whether a magnet has a net moment or is an antiferromagnet in 4 of 7, gave moments to 7 of 18 that have no magnetic order, and made weak magnets' moments several times too large. Its competing phases and elements may have used any of our builds. Put on one zero, their energies agreed within 0.13 meV per atom in nine of ten, but about one magnetic run in fifty ended in another state."}, "notes": ["The moments are spins alone, and a site's is that within a sphere whose radius is about 0.4 of its atom's shortest bond.", "A label such as La1 counts that element's sites, in the structure's order.", "The values with spin–orbit coupling rest on a further run, with no atom moved and the spins started along c. All the others leave it out.", "The polarisation is averaged over about 0.1 eV.", "r²SCAN+rVV10 can give a metal moments that are too large, or that the real one lacks, and can choose the wrong order."], "caution": "Some of these results are doubtful; see the notes after them.", "values": {"magnetic_order": "ferromagnetic", "kind_of_order_is_decided_in_this_method": true, "net_moment_μB_per_formula_unit": 1.31, "magnetisation_T": 0.075, "site_moments_μB": {"La1": 0.22, "La2": 0.04, "La3": 0.06, "Ge": -0.04}, "spin_polarisation_at_fermi_level_percent": 42, "with_spin_orbit": {"sizes_of_spin_moments_μB": {"La": {"from": 0.04, "to": 0.23}}, "net_spin_moment_μB_per_formula_unit": 1.38}, "without_it_on_the_same_k_points": {"sizes_of_spin_moments_μB": {"La": {"from": 0.04, "to": 0.23}}, "net_spin_moment_μB_per_formula_unit": 1.39}, "list_of_orders": [{"order": "parallel spins", "energy_meV_per_magnetic_atom": 0}, {"order": "spins opposed in half of the La1–La1 pairs at 6.81 Å and half at 8.07 Å", "energy_meV_per_magnetic_atom": 33}, {"order": "spins opposed in none of the La1–La1 pairs at 6.81 Å and all at 8.07 Å", "energy_meV_per_magnetic_atom": 53}, {"order": "no moments", "energy_meV_per_magnetic_atom": 65}]}, "structure": {"cell": {"a": 6.813, "b": 17.512, "c": 6.806}, "sites": [["La", "4c", 0, 0.065, 0.25], ["La", "4c", 0, 0.416, 0.25], ["La", "8d", 0.25, 0.25, 0], ["Ge", "4c", 0, 0.8857, 0.25], ["Bi", "4c", 0, 0.6082, 0.25], ["N", "4c", 0, 0.2798, 0.25]], "relaxed_in": "r²SCAN+rVV10", "starting_structure": "a calculated one from the Alexandria database"}, "ground_state": {"method": "r²SCAN+rVV10", "program": "dft", "energy_above_hull_meV_per_atom": 81}, "notes_on_the_results": {"notes": ["By their coarse meshes of k-points, the list's energies can be several meV off.", "This is the lowest state found from ten collinear starts. The list's distances and energies, per magnetic atom, are from rougher runs with fewer k-points, on the structure relaxed from parallel spins. With the two compared states relaxed and with the full k-points, the best other state lies 26 meV per magnetic atom higher. Most of the moment lies outside the spheres of the atoms that count as magnetic, so these energies aren't couplings between those atoms' spins. The atoms that count as magnetic here are 1/4 of the La."]}}